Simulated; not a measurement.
{"formula": "Ba2Cu2NpS5", "space_group": "C2/m", "property": "magnetic ground state among collinear orders", "method": {"name": "r²SCAN", "program": "dft", "known_error": "On compounds of Ce, Yb and the actinides in our tests, it told rightly whether a magnet has a net moment or is an antiferromagnet in 29 of 41, and gave moments to 30 of 43 that have no magnetic order."}, "notes": ["The moments are spins alone, and a site's is that within a sphere whose radius is about 0.4 of its atom's shortest bond.", "A label such as S2 counts that element's sites, in the structure's order.", "The values with spin–orbit coupling rest on a further run, with no atom moved and the spins started along c. All the others leave it out. A small change in an actinide's spin doesn't show that the coupling matters little.", "A partly filled 5f shell has several states in r²SCAN, and a calculation can end in one that is up to 0.1 eV per atom above the lowest, with another gap and another ranking of the magnetic orders.", "The moments on neptunium are the spins alone, without the orbital moment, which opposes the spin and is usually as large or larger. The real moments on neptunium, and their order, may be quite different, or they may vanish.", "r²SCAN puts the filled 5f levels of neptunium too high and the empty ones too low, so the real gap may be much wider than r²SCAN's."], "caution": "Some of these results are doubtful; see the notes after them.", "structure": {"cell": {"a": 13.639, "b": 4.076, "c": 9.35, "beta": 115.97}, "sites": [["Ba", "4i", 0.1769, 0, 0.6986], ["Cu", "4i", 0.4472, 0, 0.7025], ["Np", "2a", 0, 0, 0], ["S", "2d", 0, 0.5, 0.5], ["S", "4i", 0.1432, 0, 0.3071], ["S", "4i", 0.3891, 0, 0.0649]], "relaxed_in": "r²SCAN", "starting_structure": "a calculated one, made by putting other elements into a structure from the Materials Project or the Crystallography Open Database and relaxing it with the learned potential PET-OMat"}, "values": {"magnetic_order": "antiferromagnetic", "kind_of_order_is_decided_in_this_method": false, "net_moment_μB_per_formula_unit": 0.0, "site_moments_μB": {"Cu": [0.04, -0.04], "Np": [3.0, -3.0], "S2": [0.04, -0.04], "S3": [0.04, -0.04]}, "with_spin_orbit": {"sizes_of_spin_moments_μB": {"Np": 2.84}}, "without_it_on_the_same_k_points": {"sizes_of_spin_moments_μB": {"Np": 3.0}}, "list_of_orders": [{"order": "the ground state's order (spins opposed in none of the Np–Np pairs at 4.08 Å, all at 7.12 Å and none at 9.07 Å)", "energy_meV_per_magnetic_atom": -0.8}, {"order": "spins opposed in none of the Np–Np pairs at 4.08 Å, none at 7.12 Å and all at 9.07 Å", "energy_meV_per_magnetic_atom": -0.3}, {"order": "parallel spins", "energy_meV_per_magnetic_atom": 0}, {"order": "spins opposed in none of the Np–Np pairs at 4.08 Å, all at 7.12 Å and all at 9.07 Å", "energy_meV_per_magnetic_atom": 0.3}, {"order": "spins opposed in all of the Np–Np pairs at 4.08 Å, half at 7.12 Å and half at 9.07 Å", "energy_meV_per_magnetic_atom": 1.9}]}, "ground_state": {"method": "r²SCAN", "program": "dft", "energy_above_hull_meV_per_atom": 0}, "notes_on_the_results": {"notes": ["A run with spin–orbit coupling can settle in several states, so it was started both afresh and from the saved density of a run without the coupling. The start from the density gives the values with the coupling, since it ended 163 meV per Np atom below the fresh start, which had a gap of 0.41 eV. These starts can't rule out a still lower state. Each run that read the density was on the DFT code, and its time includes a repeat of the run that saved it.", "By their coarse meshes of k-points, the list's energies can be several meV off.", "The magnetic order is undecided, since the lowest states are too close to rank with confidence. One of them has a net moment of 3.0 μB per formula unit, and the values are for another. Spins are parallel out to 4.08 Å, and opposed in all of the Np–Np pairs at 7.12 Å and in none at 8.15 Å.", "This is the lowest state found from six collinear starts. The list's distances and energies, per Np, are from rougher runs with fewer k-points, on the structure relaxed from parallel spins. With the full k-points, and relaxed only where that promised a gain, this state lies 0.7 meV per Np below parallel spins. Relaxing this order promised next to no gain, so its structure is the one to which the parallel start relaxed. The gap depends on the order: in r²SCAN and on the same k-points, another state, with a net moment of 3.0 μB per formula unit, has a gap that is 0.07 eV narrower. The list leaves out the state without moments, which lies at +2112."]}}